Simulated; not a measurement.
{"formula": "Mn3Cr2V(PO4)6", "space_group": "P1", "property": "orbital make-up of the electronic states", "method": {"name": "r²SCAN+U (U = 1.7 eV on Mn, 1 eV on Cr and 1 eV on V), with Löwdin's projections of the states", "program": "our DFT code", "known_error": "In our tests on eleven compounds of Cr to Ni, VASP's U, which acts on other orbitals than our DFT code's, gave the d states 1 to 9 points more of the valence edge, in one made the lowest empty state another band's, and moved the d states' centre up by up to 0.4 eV and the anion's p down by up to 0.6 in the five where those were compared, while another choice of orbitals often changes a share by 10 to 60% of itself."}, "notes": ["Our DFT code projects the states on free atoms' orbitals, made orthogonal by Löwdin's method, and our own script averages over energy, so counts and shares are approximate.", "A shell's centre is the mean energy of the middle 80% of its filled states, over all its element's atoms, and its marks are the means around their 10% and 90% points. Its count includes its share of the bonds, so a formally empty shell has one too.", "What a shell has below the lowest energy that is counted, as in the 2s bands of N, O and F, is left out, so its count can be short.", "Energies are from the valence-band top, and states are counted down to −12 eV. A shell may have gaps between its marks, so its centre is a mean and needn't be a level. Weight in a distant band can pull a mark far out, and the centre too.", "The U lowers the filled states of the shell that it acts on and raises the empty ones, so these figures depend on its size.", "The shares of the highest filled and the lowest empty state are means over any states that are degenerate with them. Those within 0.3 eV can differ, since a flatter band nearby can outweigh that state.", "The rest of the states lies in shells that aren't named, such as most elements' outer s, or in no orbital, as between the atoms. Most metals' empty p shells aren't projected on, so their neighbours' counts and shares take in part of that weight.", "The remaining notes are on the crystal's structure and ground state.", "In our tests on oxides, the gap in r²SCAN with a U missed measured ones by 0.5 eV on average, and was about as often too wide as too narrow.", "r²SCAN+U can choose the wrong magnetic order, or give one to a crystal that really has none."], "caution": "The crystal's structure or ground state is in some doubt; see the notes after the results.", "values": {"filled_shells": {"Mn 3d": {"electrons_per_atom": 5.0, "centre_eV": -3.67, "lower_mark_eV": -7.1, "upper_mark_eV": -0.7}, "Cr 3d": {"electrons_per_atom": 4.0, "centre_eV": -4.02, "lower_mark_eV": -7.3, "upper_mark_eV": -2.1}, "V 3d": {"electrons_per_atom": 2.9, "centre_eV": -4.34, "lower_mark_eV": -8.6, "upper_mark_eV": -0.8}, "P 3p": {"electrons_per_atom": 1.0, "centre_eV": -6.82, "lower_mark_eV": -8.4, "upper_mark_eV": -3.7}, "O 2p": {"electrons_per_atom": 5.0, "centre_eV": -4.66, "lower_mark_eV": -8.4, "upper_mark_eV": -2.0}}, "shares_within_0.3_eV_of_the_valence_band_top_percent": {"Mn 3d": 58, "O 2p": 30, "V 3d": 3, "P 3p": 2, "Cr 3d": 1, "the rest": 5}, "shares_within_0.3_eV_of_the_conduction_band_bottom_percent": {"Mn 3d": 51, "O 2p": 27, "V 3d": 8, "Cr 3d": 4, "P 3p": 2, "the rest": 9}, "shares_of_the_highest_filled_state_percent": {"Mn 3d": 58, "O 2p": 33, "V 3d": 2, "P 3p": 2, "Cr 3d": 1, "the rest": 5}, "shares_of_the_lowest_empty_state_percent": {"Mn 3d": 61, "O 2p": 22, "Cr 3d": 3, "P 3p": 2, "the rest": 11}, "other_spins_edge_below_the_valence_band_top_eV": 0.76, "other_spins_edge_above_the_conduction_band_bottom_eV": 0.28, "top_and_bottom_have_opposite_spins": true}, "structure": {"cell": {"a": 8.243, "b": 8.24, "c": 8.383, "alpha": 62.35, "beta": 62.2, "gamma": 62.45}, "sites": [["Mn", "1a", 0, 0, 0], ["Mn", "1a", 0.206, 0.2049, 0.2073], ["Mn", "1a", 0.5073, 0.4904, 0.498], ["Cr", "1a", 0.3552, 0.3525, 0.3562], ["Cr", "1a", 0.8585, 0.847, 0.8536], ["V", "1a", 0.7056, 0.7042, 0.7131], ["P", "1a", 0.1102, 0.4051, 0.8018], ["P", "1a", 0.3111, 0.8927, 0.6028], ["P", "1a", 0.4037, 0.8001, 0.104], ["P", "1a", 0.6095, 0.2982, 0.9088], ["P", "1a", 0.8052, 0.1025, 0.4166], ["P", "1a", 0.9024, 0.6066, 0.307], ["O", "1a", 0.0411, 0.2434, 0.8451], ["O", "1a", 0.1033, 0.4567, 0.306], ["O", "1a", 0.1067, 0.9023, 0.7501], ["O", "1a", 0.1752, 0.3845, 0.9503], ["O", "1a", 0.2433, 0.8565, 0.0283], ["O", "1a", 0.2627, 0.4213, 0.5977], ["O", "1a", 0.3104, 0.0941, 0.4586], ["O", "1a", 0.3664, 0.7352, 0.5243], ["O", "1a", 0.3824, 0.9457, 0.1758], ["O", "1a", 0.415, 0.5949, 0.2486], ["O", "1a", 0.4637, 0.2965, 0.1079], ["O", "1a", 0.4621, 0.8363, 0.6947], ["O", "1a", 0.5397, 0.3281, 0.7591], ["O", "1a", 0.5987, 0.2605, 0.4285], ["O", "1a", 0.6099, 0.7773, 0.9454], ["O", "1a", 0.6934, 0.4602, 0.8462], ["O", "1a", 0.75, 0.533, 0.3363], ["O", "1a", 0.772, 0.0957, 0.924], ["O", "1a", 0.7767, 0.9417, 0.6194], ["O", "1a", 0.8496, 0.0355, 0.2586], ["O", "1a", 0.8381, 0.688, 0.4661], ["O", "1a", 0.9229, 0.7606, 0.1034], ["O", "1a", 0.9477, 0.6091, 0.7787], ["O", "1a", 0.9516, 0.1703, 0.4024]], "relaxed_in": "r²SCAN+U (U = 1.7 eV on Mn, 1 eV on Cr and 1 eV on V)", "starting_structure": "a calculated one from the Materials Project"}, "ground_state": {"method": "r²SCAN+U", "program": "our DFT code", "energy_above_hull_meV_per_atom": 90, "magnetic_order": "ferrimagnetic", "kind_of_order_is_decided_in_this_method": false}, "notes_on_the_results": {"notes": ["The remaining notes are on the crystal's structure and ground state.", "The magnetic order is undecided, since the lowest states are too close to rank with confidence.", "The gap depends on the order: in r²SCAN+U and on the same k-points, another state, with opposed spins and no net moment, has a gap that is 0.14 eV wider.", "The electrons with a U may settle in several states, and this is the lowest that a search found in this cell."]}, "run_times": {"this_property": ["Our DFT code, r²SCAN+U single point with density of states (36 atoms, 100 k-points, 8×8×8 k-mesh for the density of states, spin-polarised): 28 min on 16 vCPUs (Intel Xeon)."]}}